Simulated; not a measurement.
{"formula": "NiCoMnSe3", "space_group": "P2_1/m", "property": "lattice thermal conductivity", "of": {"temperature_K": 300}, "method": {"name": "harmonic phonons by finite displacements in r²SCAN+rVV10", "program": "The DFT code for the forces and phonopy 4.13 for the interpolation, with our own scripts for the force constants and sums"}, "notes": ["The electrons are smeared by 0.15 eV, which weakens any anomaly that comes from the Fermi surface.", "The k-points can move a metal's low modes far: in our tests a denser mesh raised one by half in one metal, and made a large imaginary one real in another.", "r²SCAN can invent an imaginary mode in a magnetic metal: in our test it gave a stable ferromagnet (hcp Co) a large one, in two programs.", "Wavevectors q are in the reciprocal axes of the conventional cell.", "The remaining notes are on the crystal's structure and ground state.", "Without a U, r²SCAN+rVV10 can turn an insulating sulfide or selenide with moments into a metal, as r²SCAN did GaV₄S₈ in our tests, though most such metals had no gap in HSE06 either.", "r²SCAN+rVV10 can give a metal moments that are too large, or that the real one lacks, and can choose the wrong order."], "caution": "Some of these results are doubtful; see the notes after them.", "structure": {"cell": {"a": 6.816, "b": 3.59, "c": 9.54, "beta": 102.09}, "sites": [["Ni", "2e", 0.0511, 0.25, 0.4222], ["Co", "2e", 0.596, 0.25, 0.0841], ["Mn", "2e", 0.2249, 0.25, 0.7018], ["Se", "2e", 0.5762, 0.25, 0.8335], ["Se", "2e", 0.7292, 0.25, 0.4985], ["Se", "2e", 0.941, 0.25, 0.1723]], "relaxed_in": "r²SCAN+rVV10", "starting_structure": "a calculated one from the Open Quantum Materials Database"}, "values": {"conductivity_W_per_m_K": null}, "ground_state": {"method": "r²SCAN+rVV10", "program": "dft", "energy_above_hull_meV_per_atom": 109, "magnetic_order": "antiferromagnetic"}, "notes_on_the_results": {"notes": ["No conductivity was calculated, since the Boltzmann equation needs every phonon to be real.", "Harmonic force constants are symmetric, but those from this crystal's frozen waves depart from that by up to 1.9 eV/Å², where under 0.01 is usual. So the waves' forces are unsound, perhaps because the electrons didn't keep one state as the atoms moved, and they don't show whether the crystal would distort. None of the spectrum's numbers counts as a value.", "The imaginary modes weren't calculated again with more k-points, although too few can make one where the bands are steep.", "There are imaginary modes at 2 of the 8 wavevectors that were calculated. The lowest calculated mode is 316i cm⁻¹ at q = (1/2, 0, 0). It has 50% of its kinetic energy on Se, 37% on Co and 12% on Ni. Co moves furthest."], "on_the_method": {"known_error": "This calculation's forces are unsound, so the errors that the method had in our tests don't apply to it."}}, "run_times": {"this_property": ["r²SCAN+rVV10 single point, 97 runs (spin-polarised): from 54 s (24 atoms, 144 k-points) to 45 min (48 atoms, 72 k-points) on 16 vCPUs, summing to 22 h.", "phonopy, phonon spectrum and thermal properties from given force constants (12 atoms): 2 s on 4 vCPUs (AMD EPYC).", "phonopy, phonon density of states from given force constants (12 atoms): 1 s on 4 vCPUs (AMD EPYC).", "Together these used 352 vCPU-hours."]}}